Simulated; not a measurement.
{"formula": "CoScF5", "space_group": "C2/c", "property": "magnetic ground state among collinear orders", "method": {"name": "r²SCAN+U (U = 2.3 eV on Co)", "program": "dft", "known_error": "On oxides and halides with a U in our tests, it told rightly whether a magnet has a net moment or is an antiferromagnet in 158 of 184, missed measured ordered moments by 0.3 μB on average, and gave an order to 10 of 11 that really have none. Its competing phases and elements may have used any of our builds. Put on one zero, their energies agreed within 0.13 meV per atom in nine of ten, but about one magnetic run in fifty ended in another state."}, "notes": ["The moments are spins alone, and a site's is that within a sphere whose radius is about 0.4 of its atom's shortest bond.", "In our tests on five chlorides and bromides, the gap in r²SCAN with a U was up to 1.5 eV too narrow. We have tested no fluoride, whose gap may be several eV too narrow."], "caution": "Some of these results are doubtful; see the notes after them.", "values": {"magnetic_order": "antiferromagnetic", "kind_of_order_is_decided_in_this_method": true, "net_moment_μB_per_formula_unit": 0.0, "site_moments_μB": {"Co": [2.6, -2.6]}, "list_of_orders": [{"order": "the ground state's order (spins opposed in all of the Co–Co pairs at 3.86 Å and all at 5.17 Å)", "energy_meV_per_magnetic_atom": -1.7}, {"order": "spins opposed in all of the Co–Co pairs at 3.86 Å and none at 5.17 Å", "energy_meV_per_magnetic_atom": -1.7}, {"order": "spins opposed in all of the Co–Co pairs at 3.86 Å and half at 5.17 Å", "energy_meV_per_magnetic_atom": -1.3}, {"order": "spins opposed in half of the Co–Co pairs at 3.86 Å and half at 5.17 Å", "energy_meV_per_magnetic_atom": -0.9}, {"order": "parallel spins", "energy_meV_per_magnetic_atom": 0}]}, "structure": {"cell": {"a": 8.688, "b": 6.324, "c": 7.676, "beta": 116.09}, "sites": [["Co", "4e", 0, 0.4715, 0.25], ["Sc", "4a", 0, 0, 0], ["F", "4e", 0, 0.1194, 0.25], ["F", "8f", 0.0312, 0.3037, 0.9512], ["F", "8f", 0.2492, 0.4512, 0.361]], "relaxed_in": "r²SCAN+U (U = 2.3 eV on Co)", "starting_structure": "a calculated one from the Alexandria database"}, "ground_state": {"method": "r²SCAN+U", "program": "dft", "energy_above_hull_meV_per_atom": 82}, "notes_on_the_results": {"notes": ["By their coarse meshes of k-points, the list's energies can be several meV off.", "Spins are opposed in all of the Co–Co pairs at 3.86 Å and in all at 5.17 Å. The spins form alternating (001) layers, 3.4 Å apart.", "This is the lowest state found from 11 collinear starts. The list's distances and energies, per Co, are from rougher runs with fewer k-points, on the structure relaxed from parallel spins. With the full k-points, and relaxed only where that promised a gain, this state lies 1.7 meV per Co below parallel spins. Relaxing this order promised next to no gain, so its structure is the one to which the parallel start relaxed. The list leaves out further states, from −0.8 up.", "The electrons with a U may settle in several states, and this is the lowest that a search found in this cell."]}}